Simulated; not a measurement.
{"formula": "Mg2AgAu2", "space_group": "C2/m", "property": "Bader charges", "method": {"name": "r²SCAN, with Bader's analysis of the density", "program": "our DFT code", "known_error": "In our tests on over 100 crystals, our DFT code's and VASP's mean charges of an element differed by 0.01 e in the median, and by about 0.3 e at most, in perchlorates, where our DFT code's match a calculation with all the electrons."}, "notes": ["A Bader charge is not an oxidation state: in a salt it's usually smaller, and in an alloy it also counts how the atoms share the space.", "Our own script averages the atoms' charges, and gives any maximum of the density on a bond between two like atoms of a non-metal or metalloid to those atoms.", "Electrons between the atoms, as in an electride, count as an atom's unless the density has a maximum there.", "The values leave out spin–orbit coupling."], "values": {"mean_charges_e": {"Mg": 1.59, "Ag": -0.56, "Au": -1.31}, "mean_basin_volumes_Å3": {"Mg": 5.9, "Ag": 21.7, "Au": 27.0}}, "structure": {"cell": {"a": 7.717, "b": 4.747, "c": 5.252, "beta": 114.53}, "sites": [["Mg", "4i", 0.393, 0, 0.1967], ["Ag", "2a", 0, 0, 0], ["Au", "4i", 0.2087, 0, 0.6195]], "relaxed_in": "r²SCAN", "starting_structure": "a calculated one from the Alexandria database"}, "ground_state": {"method": "r²SCAN", "program": "our DFT code", "energy_above_hull_meV_per_atom": 100, "magnetic_order": "none"}, "run_times": {"this_property": ["Our DFT code, r²SCAN single point with Bader charges (5 atoms, 1,089 k-points): 62 s on 4 vCPUs (Intel Xeon)."]}}